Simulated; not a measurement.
{"formula": "Sr2CaO3", "space_group": "Fddd", "property": "Seebeck coefficient against doping and temperature", "of": {"carriers": "electrons"}, "method": {"name": "Boltzmann equation at a constant relaxation time, on HSE06's bands with spin–orbit coupling, as our own script fitted them to its levels and r²SCAN's", "program": "The DFT code and BoltzTraP2 26.3.1", "known_error": "In our only tests with gaps over 1 eV in r²SCAN, on three oxides and TiCoSb, whose gaps reach 2.2 eV, it fell short of all 14 measured coefficients, typically by a third. Our checks add no k-points between the lines that a note describes, so a value can occasionally be off by several times what they show, above all where many bands cross near an edge, as in a supercell."}, "notes": ["Each mass is that of one parabolic band with as many electrons and the same conductivity or Seebeck coefficient.", "The values without an axis are for grains of all orientations side by side.", "While one sign of carrier conducts, the coefficient depends on how the relaxation time changes with energy, and not on its length. The second set of values has scattering in proportion to the density of states, which in doped crystals missed measurements by more, nearly always falling short, and sometimes had the wrong sign.", "The highest power factor is sought among the dopings of 10¹⁷ to 10²¹ per cm³ that give the coefficient the carriers' own sign, and leave the Fermi level within 0.5 eV of the gap.", "Doping only moves the Fermi level in the static crystal's bands, which is crude at 10²¹ per cm³. Phonon drag and polarons are left out, and whether the crystal can be so doped or so heated isn't calculated.", "The remaining notes are on the crystal's structure and ground state.", "The gap in r²SCAN is typically 20 to 30% too narrow, by our tests."], "structure": {"origin_choice": 2, "cell": {"a": 7.134, "b": 10.085, "c": 21.387}, "sites": [["Sr", "16g", 0.125, 0.125, 0.041], ["Sr", "16g", 0.125, 0.125, 0.3761], ["Ca", "16g", 0.125, 0.125, 0.5419], ["O", "16e", 0.386, 0.125, 0.125], ["O", "32h", 0.1197, 0.3693, 0.7109]], "relaxed_in": "r²SCAN", "starting_structure": "a calculated one from the Alexandria database"}, "values": {"net_doping_per_cm3": [1e+18, 1e+19, 1e+20, 1e+21], "seebeck_coefficient_microvolt_per_K": {"300 K": [-520, -323, -142, -36], "600 K": [-609, -411, -219, -67], "900 K": [-660, -462, -267, -96]}, "seebeck_coefficient_with_scattering_by_density_of_states_microvolt_per_K": {"300 K": [-476, -281, -109, -22], "600 K": [-564, -367, -179, -45], "900 K": [-615, -417, -225, -67]}, "seebeck_coefficient_by_axis_microvolt_per_K": {"a": {"300 K": [-520, -324, -143, -37], "600 K": [-609, -412, -220, -72], "900 K": [-662, -464, -269, -102]}, "b": {"300 K": [-519, -323, -142, -38], "600 K": [-610, -412, -221, -69], "900 K": [-661, -463, -268, -95]}, "c": {"300 K": [-520, -323, -142, -32], "600 K": [-607, -409, -217, -61], "900 K": [-656, -458, -262, -90]}}, "conductivity_over_relaxation_time_1e18_per_ohm_m_s": {"300 K": [0.053, 0.53, 5.3, 51], "600 K": [0.053, 0.53, 5.3, 50], "900 K": [0.052, 0.52, 5.2, 49]}, "conductivity_over_relaxation_time_by_axis_1e18_per_ohm_m_s": {"a": {"300 K": [0.054, 0.54, 5.3, 52], "600 K": [0.053, 0.53, 5.3, 51], "900 K": [0.053, 0.52, 5.2, 51]}, "b": {"300 K": [0.054, 0.54, 5.3, 53], "600 K": [0.053, 0.53, 5.3, 52], "900 K": [0.052, 0.52, 5.2, 50]}, "c": {"300 K": [0.053, 0.53, 5.3, 49], "600 K": [0.052, 0.52, 5.2, 47], "900 K": [0.051, 0.51, 5.0, 45]}}, "fermi_level_above_the_conduction_band_bottom_eV": {"300 K": [-0.09, -0.03, 0.05, 0.29], "600 K": [-0.24, -0.12, 0.02, 0.28], "900 K": [-0.4, -0.22, -0.03, 0.27]}, "conductivity_mass_in_electron_masses": {"300 K": [0.53, 0.53, 0.53, 0.55], "600 K": [0.53, 0.53, 0.54, 0.56], "900 K": [0.54, 0.54, 0.55, 0.58]}, "seebeck_mass_in_electron_masses": {"300 K": [1.2, 1.2, 1.2, 1.2], "600 K": [1.2, 1.2, 1.2, 1.2], "900 K": [1.2, 1.2, 1.2, 1.1]}, "highest_power_factor_over_relaxation_time_1e10_W_per_m_K2_s": {"300 K": 11, "600 K": 30, "900 K": 51}, "doping_at_that_power_factor_per_cm3": {"300 K": 1e+20, "600 K": 3e+20, "900 K": 5e+20}, "seebeck_coefficient_at_that_power_factor_microvolt_per_K": {"300 K": -132, "600 K": -137, "900 K": -147}, "gap_of_these_bands_eV": 4.87}, "ground_state": {"method": "r²SCAN", "program": "dft", "energy_above_hull_meV_per_atom": 26, "magnetic_order": "none"}, "notes_on_the_results": {"notes": ["The bands are r²SCAN's, corrected by a fit to HSE06's own levels at 36 k-points. Near the edges the fit misses a point that is left out of it by about 3 meV, on average.", "The bands have a gap of 4.87 eV, against a gap of 3.85 eV in r²SCAN with spin–orbit coupling.", "Within 0.3 eV of their bottom, the conduction bands have minima at the zone-boundary point k = (0, 1, 0) (one valley, shared by 2 bands) and at Γ (one valley). Here k is in the reciprocal axes of the conventional cell. Valleys with a barrier of under 15 meV between them count as one. Where two bands cross, the interpolation can make the crossing look like a valley.", "The sums count the calculated bands' states within 1.2 eV of the band edges, with BoltzTraP2's limit on the Fermi function's argument (fd._FD_XMAX) set to 60. For the second set, our script finds the mean squared velocity at each energy in bins of 0.005 meV, on up to eight randomly shifted k-meshes.", "BoltzTraP2 interpolated the bands from 896 k-points that symmetry leaves distinct, and misses further points near the edges by about 2 meV. The crystal's lattice planes lie up to 10.7 Å apart, so each k-point near a band edge was put on a line of 16 across the zone, at right angles to those planes. As a check, the sums were repeated with lines of half as many, and with a Fourier series that is smoother from one line to the next, each time with other random shifts. That changes the given tables of Seebeck coefficients and conductivities by 1% or less, with a coefficient's size taken as at least 86 μV/K and at most 500."]}, "run_times": {"this_property": ["r²SCAN+SOC single point with band energies, 7 runs (24 atoms, 32 k-points): from 20 s (bands at 6 k-points) to 81 s (bands at 71 k-points) on 16 vCPUs, summing to 6.2 min.", "Gaussian-process model of a hybrid's correction to the bands, 3 runs: 2 to 3 s each on 4 vCPUs (AMD EPYC), summing to 8 s.", "HSE06+SOC single point with band energies, 5 runs (24 atoms, 15 k-points, bands at 6 k-points, light settings): 66 to 83 s each on 32 vCPUs (AMD EPYC), summing to 6.5 min.", "r²SCAN+SOC single point with band energies, 8 runs (24 atoms, 32 k-points): from 58 s (bands at 78 k-points) to 9.2 min (bands at 79 k-points) on 16 vCPUs (Intel Xeon), summing to 21 min.", "BoltzTraP2, band interpolation and Boltzmann transport, 3 runs (24 atoms, 35 bands): from 50 s (466 irreducible k-points) to 59 s (896 irreducible k-points) on 4 vCPUs (AMD EPYC), summing to 2.8 min.", "BoltzTraP2, band interpolation and search for valleys (24 atoms, 35 bands, 275 irreducible k-points): 4 s on 4 vCPUs (AMD EPYC).", "Together these used 11 vCPU-hours."]}}